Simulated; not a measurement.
{"formula": "CsTlF3", "space_group": "Fm-3m", "property": "infrared spectrum", "method": {"name": "r²SCAN, from the harmonic vibrations at Γ and the Born charges", "program": "dft", "known_error": "In our tests of r²SCAN on 200 measured infrared and Raman lines of 41 crystals, half of the frequencies were within 1.6% and nine in ten within 7%, soft ones worst, but no intensity was compared with a measurement."}, "notes": ["By symmetry, the optical modes are A1g + Eg + 2T2g, seen in Raman spectra alone; 4T1u, seen in infrared spectra alone; and T1g + T2u, seen in neither.", "Only a few kinds of bond are examined in naming a mode's motion, so it may also stretch others.", "The lines are at their harmonic, transverse frequencies, and a negative one is imaginary. Stability away from Γ wasn't calculated. Intensities are areas, averaged over directions and for a mole of the formula as it's written. A relative one has the largest as 100, and is null where symmetry forbids the line. Only the main shares of the kinetic energy are given.", "The values leave out spin–orbit coupling.", "The remaining notes are on the crystal's structure and ground state.", "The gap of a halide in r²SCAN is typically 25 to 35% too narrow, by our tests."], "caution": "Some of these results are doubtful; see the notes after them.", "values": {"infrared_active_lines": 4, "strongest_line_cm-1": null, "as_calculated_for_the_unstable_structure": {"strongest_line_cm-1": 372, "its_intensity_km_per_mol": 754, "total_intensity_km_per_mol": 1112, "highest_polar_longitudinal_frequency_cm-1": 428, "lines": [{"frequency_cm-1": -56, "symmetry": "T1g", "relative_intensity": null, "raman_active": false, "kinetic_energy": "F 100%"}, {"frequency_cm-1": 41, "symmetry": "T2g", "relative_intensity": null, "raman_active": true, "kinetic_energy": "Cs 97%"}, {"frequency_cm-1": 41, "symmetry": "T1u", "relative_intensity": 16, "raman_active": false, "kinetic_energy": "Cs 63%, F 19%, Tl 18%"}, {"frequency_cm-1": 69, "symmetry": "T2u", "relative_intensity": null, "raman_active": false, "kinetic_energy": "F 100%"}, {"frequency_cm-1": 74, "symmetry": "T1u", "relative_intensity": 16, "raman_active": false, "kinetic_energy": "Tl 72%, F 25%"}, {"frequency_cm-1": 135, "symmetry": "T1u", "relative_intensity": 15, "raman_active": false, "kinetic_energy": "F 53%, Tl 46%"}, {"frequency_cm-1": 147, "symmetry": "T2g", "relative_intensity": null, "raman_active": true, "kinetic_energy": "F 97%"}, {"frequency_cm-1": 330, "symmetry": "Eg", "relative_intensity": null, "raman_active": true, "kinetic_energy": "F 100%", "motion": "stretches Tl–F"}, {"frequency_cm-1": 372, "symmetry": "T1u", "relative_intensity": 100, "raman_active": false, "kinetic_energy": "F 88%", "motion": "stretches Tl–F"}, {"frequency_cm-1": 442, "symmetry": "A1g", "relative_intensity": null, "raman_active": true, "kinetic_energy": "F 100%", "motion": "stretches Tl–F"}]}}, "structure": {"cell": {"a": 9.574}, "sites": [["Cs", "8c", 0.25, 0.25, 0.25], ["Tl", "4a", 0, 0, 0], ["Tl", "4b", 0.5, 0.5, 0.5], ["F", "24e", 0.2269, 0, 0]], "relaxed_in": "r²SCAN", "starting_structure": "a calculated one from the Materials Project"}, "ground_state": {"method": "r²SCAN", "program": "dft", "energy_above_hull_meV_per_atom": 0, "magnetic_order": "none"}, "notes_on_the_results": {"notes": ["No line or strength counts as a value, since the structure is unstable.", "The Born charges, as means over directions and each element's atoms, are 1.31 for Cs, 2.61 for Tl and −1.31 for F. A line's dipole needn't follow from the mean Born charges, since their principal values run from 1.74 to 3.48 for Tl and from −2.18 to −0.87 for F. A flat surface's strongest phonon polariton, at which the permittivity is −1, lies at 414 cm⁻¹.", "An imaginary frequency means that in r²SCAN the crystal would distort along that vibration. Moving the atoms along the vibration at 56i cm⁻¹ would lower the space group to I4/m, R-3 or C2/m, or further, depending on how its components are combined."]}, "run_times": {"this_property": ["r²SCAN DFPT Γ-point phonons, permittivity and Born charges with their ground state (10 atoms, 4×4×4 k-mesh, further k-points of its own for the field's response): 20 s on 16 vCPUs (AMD EPYC)."]}}